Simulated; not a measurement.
{"formula": "Ba5InGa5", "space_group": "P-6m2", "property": "electric field gradients and quadrupole couplings", "method": {"name": "r²SCAN", "program": "dft", "known_error": "In our tests on 74 crystals, 83 quadrupole couplings of various elements lay typically 10% from the measured ones, and within 25% four times in five, though small ones can be far off."}, "notes": ["Spin–orbit coupling is left out, which can move the gradients at and beside In. In our tests it moved some heavy elements' by next to nothing, and Bi's in Bi₂Se₃ by over half."], "caution": "Some of these results are doubtful; see the notes after them.", "structure": {"cell": {"a": 6.195, "c": 10.706}, "sites": [["Ba", "1a", 0, 0, 0], ["Ba", "2h", "1/3", "2/3", 0.334], ["Ba", "2i", "2/3", "1/3", 0.2005], ["In", "1c", "1/3", "2/3", 0], ["Ga", "2g", 0, 0, 0.3502], ["Ga", "3k", 0.806, 0.194, 0.5]], "relaxed_in": "r²SCAN", "starting_structure": "a calculated one from the Alexandria database"}, "values": {"sites": null}, "ground_state": {"method": "r²SCAN", "program": "dft", "energy_above_hull_meV_per_atom": 14, "magnetic_order": "none"}, "notes_on_the_results": {"notes": ["The gradients are for atoms at rest. Vzz is the tensor's principal value of largest size, in 10²¹ V/m², and η its asymmetry. C_Q is the size of eQVzz/h, for ⁶⁹Ga, which has spin 3/2 and Q = +171 mb (Stone, IAEA, INDC(NDS)-0833, 2021). A site's number counts its element's sites in the structure's order. None is given as a value, since a gradient at Ga didn't settle.", "At Ga1, Vzz = +3.94 along c and η = 0, so ⁶⁹Ga has C_Q = 16.3 MHz and its NQR line at 8.16 MHz. A coarser mesh of k-points changes it by 6%.", "The gradient at Ga2 didn't settle, since its Vzz of about +0.61 changes by 0.46 on a coarser mesh of k-points.", "By Löwdin's projections, Ga1's p orbital along the axis of Vzz holds 0.68 electrons, and the two across it 0.73 each on average. These counts move charge from anions to cations, so they compare only between sites with like neighbours, and to about 0.03 electron. In our tests an imbalance of under 0.2 electron followed the gradient poorly.", "Vzz at other sites: Ba1 +3.19, Ba2 +2.60, Ba3 −7.45, In +0.85.", "At another element's site that isn't called unsure, a coarser mesh of k-points may change the gradient by up to a quarter, or by 0.04 × 10²¹ V/m² where it is small."]}, "run_times": {"this_property": ["r²SCAN single point with electric field gradients (11 atoms, 726 k-points): 18 s on 16 vCPUs (AMD EPYC).", "r²SCAN single point with electric field gradients (11 atoms, 320 k-points): 31 s on 4 vCPUs (AMD EPYC).", "r²SCAN single point (11 atoms, 384 k-points): 54 s on 4 vCPUs (AMD EPYC).", "Together these used 10 vCPU-minutes."]}}